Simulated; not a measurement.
{"case": "Cl as an interstitial at the interface of C54-TiSi₂(111) on Si(001)", "method": "The results below are calculated by density functional theory, and not measured. Each follows the name of its functional. The learned potential PET-MAD relaxed 362 starting structures. From its lowest, the roomiest holes, forms found in other regions and displacements of the best, r²SCAN in our DFT code (PAW, 500 eV, Gaussian smearing of 0.1 eV) relaxed 38 to 0.02 eV/Å on a shifted 3×2 k-mesh, and gave the listed sites' values on 6×4. The slab has a dipole correction. Its two ends are held, at the distance that PET-MAD's relaxation or else the clean cell gave, unless r²SCAN's stress across it was over 0.3 GPa and so reset that. HSE06, also in our DFT code, ran on the whole cell at r²SCAN's structures. Its value is its difference from r²SCAN on 3×2, added to r²SCAN's. Taking that on 2×1 instead moves the energies and shifts that are given by up to 0.02 eV. For 4 of HSE06's sites our DFT code warned that a state with a gap or unpaired electrons might lie lower, which wasn't pursued. Band edges are the bulk crystal's in the same functional, placed in the cell by the potential at its atoms. For the lower density, only each region's lowest site, and any undistorted rival of a distorted one, were relaxed again by r²SCAN in a wider cell, with spin where they had it and values on 3×3. The meshes leave a change of under about 0.03 eV between the densities unresolved. A site has spin only where a moment is given. Nothing has spin–orbit coupling.", "check_against_measurements": "This method failed its check against measurements: r²SCAN missed 14 segregation and partition energies at silicides and germanides by 0.46 eV (root mean square), against 0.28 eV for guessing zero, though nearly all of those rest on one study each and about half weren't at equilibrium. Its shifts at the lowest site missed 22 measured changes in the effective barrier, mostly at unknown densities of dopant, by 0.26 eV, against 0.29 eV for guessing no change, and had the right sign for only 11 of the 15 that were 0.1 eV or more. No measurement tested the segregation energy from the semiconductor's interior, which site is lowest, the barriers themselves, or any value in HSE06 or at the lower density.", "numerical_checks": "In 24 cases at contacts, r²SCAN single points in VASP came within 0.08 eV of our DFT code's for one segregation energy each and any shift, and a finer k-mesh moved those by up to 0.04 eV. A longer search found no lower site for that energy but for a form of Se in Si that only a dense sheet can take. A slab thinner by a fifth moved four dopants' energies at one contact by up to 0.07 eV from the semiconductor's interior and 0.13 eV from the metal's.", "limits": "This is one ordered interface at 0 K, with one dopant atom in each cell. It has no steps, dislocations, vacancies, clusters or second phases, which can dominate a real sample, and nothing tests whether so much of the dopant would dissolve.", "interface": "Calculated figures here are r²SCAN's, unless another method is named. C54-TiSi₂ (space group Fddd, with a = 8.23, b = 4.78 and c = 8.52 Å before straining) is laid with its (111) face on Si(001), and its [1 0 −1] direction along the semiconductor's [1 1 0]. The semiconductor has r²SCAN's own lattice, and the contact is strained to fit it, by −2.5% along that direction and +1.2% across it, with a shear strain of 1.3%. That leaves it under a mean compression of 1.7 GPa, which a relaxed film lacks. That stress raises a dopant's energy inside the contact by about 0.05 eV for each 5 Å³ that it adds, and does the opposite for one that shrinks the crystal. This orientation was picked because it fits a small cell, and needn't be the one in which a real film grows. The Si ends in a plane of 6 Si, with 2 bonds between those atoms. The next plane has 1 Si, and the one over it 4 Ti and 3 Si. At the interface, 1 Si lies off the contact's own sites, and is counted with it. The bonds from the semiconductor to the contact, up to 1.2 times the sum of the covalent radii, are 19 Si–Ti of 2.52 to 3.12 Å and 5 Si–Si of 2.36 to 2.57 Å. The slab has 30 Å of the semiconductor under 16 Å of the contact. The contact's far face is held on the strained crystal's sites, and is bare. Hydrogen closes every bond of the semiconductor's far face. The learned potential PET-MAD searched over where each crystal ends and how the two lie, with single atoms of Ti and Si added or removed, and r²SCAN relaxed 10 of its lowest structures. The lowest of those was taken. Short anneals with that potential then found no lower arrangement of the same atoms. The search may have missed a lower structure, and kept only abrupt ones, so any mixing or further reaction of the two crystals is left out. The structure wasn't compared with a measured one.", "definitions": "The segregation energy is that of the cell with Cl on the lowest site found at the interface, less that with it on the lowest found in one side's interior, both as an interstitial. It is negative where the dopant prefers the interface, which reaches from about 4.0 Å under the boundary to 3.9 Å over it. The boundary is the height at which Si, below, meets C54-TiSi₂. The energies in sites count from that lowest site at the interface. Every cell is neutral and has one dopant, so in an interior too the dopants form a sheet. Its carriers can pass to the other side, 1 to 2 nm away, so that reference isn't a bulk crystal's at a set Fermi level. The shift is the doped cell's barrier for electrons less the clean cell's, from the electrostatic potential at the deep atoms of each side, so that it includes any band bending in the first 1 to 2 nm. The barrier for holes changes by as much the other way. A barrier lies between the Fermi level and a band edge of bulk Si, and is negative where the Fermi level is in that band. Cl was also tried in place of Si or Ti, with DFT only where the potential put that near the lowest. Sites that replace different atoms are compared at the chemical potentials that the crystals Si and TiSi₂ set.", "warnings": ["Some of these results are doubtful; see the notes after them."], "dopant_density_in_1e14_per_cm2": 1.12, "segregation_energy_eV": {"from the interior of Si": {"r2SCAN": -2.83, "HSE06": -2.84}, "from the interior of C54-TiSi₂": {"r2SCAN": -4.91, "HSE06": -5.17}}, "electron_barrier_shift_eV": {"r2SCAN": 0.05, "HSE06": 0.06}, "lowest_site_at_the_interface": {"relaxed_in": "r2SCAN", "place": "the interface", "sort": "as an interstitial", "height_over_the_boundary_A": -0.4, "neighbours": "1 Si at 2.25 Å and 2 Ti at 2.45 to 2.56 Å", "largest_move_of_another_atom_A": 0.9}, "partition_energy_eV": {"inside C54-TiSi₂ less inside Si": {"r2SCAN": 2.08, "HSE06": 2.33}}, "barriers_eV": {"r2SCAN": {"clean": {"for electrons": 0.34, "for holes": 0.44}, "doped": {"for electrons": 0.39, "for holes": 0.39}}, "HSE06": {"clean": {"for electrons": 0.49, "for holes": 0.66}, "doped": {"for electrons": 0.55, "for holes": 0.6}}}, "at_a_lower_density_in_r2SCAN": {"dopant_density_in_1e14_per_cm2": 0.56, "segregation_energy_eV": {"from the interior of Si": -2.31, "from the interior of C54-TiSi₂": -4.11}, "electron_barrier_shift_eV": 0.0, "neighbours_at_the_interface": "1 Si at 2.24 Å and 2 Ti at 2.46 to 2.50 Å"}, "over_all_sorts_of_site_in_r2SCAN": {"lowest_sort": {"at the interface": "in place of Si", "inside Si": "as an interstitial", "inside C54-TiSi₂": "in place of Si"}, "segregation_energy_eV": {"from the interior of Si": -3.1, "from the interior of C54-TiSi₂": -1.87}, "electron_barrier_shift_eV": 0.04}, "sites": [{"relaxed_in": "r2SCAN", "place": "the interior of Si", "sort": "as an interstitial", "height_over_the_boundary_A": -16.8, "neighbours": "2 Si at 2.16 to 2.17 Å", "largest_move_of_another_atom_A": 0.8, "counts_as_the_interface": false, "energy_eV": {"r2SCAN": 2.83, "HSE06": 2.84}, "raises_the_upper_ends_levels_against_the_lowers_by_eV": {"r2SCAN": 0.43}}, {"relaxed_in": "r2SCAN", "place": "the interior of Si", "sort": "as an interstitial", "height_over_the_boundary_A": -16.2, "neighbours": "2 Si at 2.16 Å", "largest_move_of_another_atom_A": 0.8, "counts_as_the_interface": false, "energy_eV": {"r2SCAN": 2.84}, "raises_the_upper_ends_levels_against_the_lowers_by_eV": {"r2SCAN": 0.43}}, {"relaxed_in": "r2SCAN", "place": "the interface", "sort": "as an interstitial", "height_over_the_boundary_A": -0.8, "neighbours": "1 Si at 2.33 Å and 1 Ti at 2.44 Å", "largest_move_of_another_atom_A": 1.4, "counts_as_the_interface": true, "energy_eV": {"r2SCAN": 0.39}, "electron_barrier_shift_eV": {"r2SCAN": 0.06}}, {"relaxed_in": "r2SCAN", "place": "the interface", "sort": "as an interstitial", "height_over_the_boundary_A": -0.6, "neighbours": "1 Si at 2.34 Å and 2 Ti at 2.51 to 2.55 Å", "largest_move_of_another_atom_A": 1.2, "counts_as_the_interface": true, "energy_eV": {"r2SCAN": 0.41}, "electron_barrier_shift_eV": {"r2SCAN": -0.08}}, {"relaxed_in": "r2SCAN", "place": "the interface", "sort": "as an interstitial", "height_over_the_boundary_A": -0.4, "neighbours": "1 Si at 2.25 Å and 2 Ti at 2.45 to 2.56 Å", "largest_move_of_another_atom_A": 0.9, "counts_as_the_interface": true, "energy_eV": {"r2SCAN": 0.0, "HSE06": 0.0}, "electron_barrier_shift_eV": {"r2SCAN": 0.05, "HSE06": 0.06}}, {"relaxed_in": "r2SCAN", "place": "the interface", "sort": "as an interstitial", "height_over_the_boundary_A": -0.3, "neighbours": "2 Ti at 2.36 to 2.38 Å", "largest_move_of_another_atom_A": 1.5, "counts_as_the_interface": true, "energy_eV": {"r2SCAN": 0.34}, "electron_barrier_shift_eV": {"r2SCAN": -0.01}}, {"relaxed_in": "r2SCAN", "place": "the second atomic layer of C54-TiSi₂", "sort": "in place of Si", "height_over_the_boundary_A": 0.0, "neighbours": "3 Ti at 2.41 to 2.69 Å", "replaces_atom": 164, "moved_off_that_site_A": 1.2, "largest_move_of_another_atom_A": 1.0, "counts_as_the_interface": true, "energy_eV": {"r2SCAN": -0.27, "HSE06": -0.16}, "electron_barrier_shift_eV": {"r2SCAN": 0.04, "HSE06": 0.03}}, {"relaxed_in": "r2SCAN", "place": "the interior of C54-TiSi₂", "sort": "as an interstitial", "height_over_the_boundary_A": 6.7, "neighbours": "3 Ti at 2.31 to 2.62 Å and 1 Si at 2.51 Å", "largest_move_of_another_atom_A": 1.8, "counts_as_the_interface": false, "energy_eV": {"r2SCAN": 4.95}}, {"relaxed_in": "r2SCAN", "place": "the interior of C54-TiSi₂", "sort": "in place of Si", "height_over_the_boundary_A": 6.9, "neighbours": "5 Ti at 2.47 to 2.81 Å and 3 Si at 2.74 to 2.79 Å", "replaces_atom": 191, "counts_as_the_interface": false, "energy_eV": {"r2SCAN": 1.71}}, {"relaxed_in": "r2SCAN", "place": "the interior of C54-TiSi₂", "sort": "as an interstitial", "height_over_the_boundary_A": 9.2, "neighbours": "2 Si at 2.23 to 2.49 Å and 3 Ti at 2.28 to 2.67 Å", "largest_move_of_another_atom_A": 1.4, "counts_as_the_interface": false, "energy_eV": {"r2SCAN": 4.91, "HSE06": 5.17}}, {"relaxed_in": "r2SCAN", "place": "the interior of C54-TiSi₂", "sort": "in place of Si", "height_over_the_boundary_A": 9.7, "neighbours": "5 Ti at 2.44 to 2.74 Å", "replaces_atom": 226, "counts_as_the_interface": false, "energy_eV": {"r2SCAN": 1.6}}], "change_in_an_electrons_potential_energy": {"about": "In r²SCAN, with the dopant on that lowest site: the median over the other atoms in slices of 4 Å, against the deep atoms of Si.", "height_over_the_boundary_A": [-30, -26, -22, -18, -14, -10, -6, -2, 2, 6, 10, 14], "eV": [0.0, 0.0, 0.0, 0.0, 0.0, 0.0, -0.01, 0.02, -0.02, -0.05, -0.05, -0.05]}, "structures": {"about": "Cartesian positions in Å, both relaxed in r²SCAN. The doped one has the lowest site at the interface, and began with the dopant in a hole of the clean one. Atoms count from 1.", "cell": [[7.6993, 0.0, 0.0], [0.0, 11.5489, 0.0], [0.0, 0.0, 60.6625]], "boundary_z": 38.3, "held_atoms": [1, 2, 9, 10, 17, 18, 25, 26, 33, 34, 41, 42, 49, 50, 51, 52, 53, 54, 55, 56, 57, 58, 59, 60, 203, 204, 205, 206, 219, 220, 221, 222, 235, 236, 237, 238, 251, 252, 253, 254], "clean": ["Si 1.613 9.619 7.873", "Si 1.961 11.544 9.159", "Si 3.881 7.694 10.517", "Si 3.844 9.618 11.877", "Si 5.769 5.768 13.237", "Si 5.772 7.693 14.598", "Si 7.697 3.843 15.958", "Si 7.697 5.767 17.319", "Si 1.613 1.920 7.873", "Si 1.961 3.844 9.159", "Si 3.881 11.543 10.518", "Si 3.844 1.919 11.877", "Si 5.769 9.618 13.237", "Si 5.772 11.542 14.598", "Si 7.697 7.692 15.958", "Si 7.697 9.617 17.319", "Si 1.613 5.769 7.873", "Si 1.961 7.694 9.159", "Si 3.881 3.844 10.517", "Si 3.844 5.769 11.877", "Si 5.769 1.918 13.237", "Si 5.772 3.843 14.597", "Si 7.697 11.542 15.958", "Si 7.697 1.918 17.319", "Si 5.462 9.619 7.874", "Si 5.810 11.544 9.159", "Si 0.032 7.694 10.517", "Si 7.694 9.618 11.877", "Si 1.920 5.768 13.237", "Si 1.922 7.693 14.597", "Si 3.847 3.843 15.957", "Si 3.847 5.767 17.319", "Si 5.462 1.920 7.873", "Si 5.811 3.844 9.159", "Si 0.032 11.543 10.517", "Si 7.694 1.919 11.877", "Si 1.920 9.618 13.237", "Si 1.922 11.542 14.597", "Si 3.847 7.692 15.958", "Si 3.847 9.617 17.319", "Si 5.462 5.769 7.874", "Si 5.810 7.694 9.159", "Si 0.032 3.844 10.517", "Si 7.694 5.769 11.877", "Si 1.920 1.918 13.237", "Si 1.922 3.843 14.597", "Si 3.847 11.542 15.958", "Si 3.847 1.918 17.318", "H 0.140 9.620 7.670", "H 2.180 9.618 6.500", "H 0.139 1.919 7.671", "H 2.179 1.920 6.500", "H 0.139 5.769 7.670", "H 2.180 5.769 6.500", "H 6.028 9.619 6.500", "H 3.989 9.619 7.672", "H 3.989 1.919 7.672", "H 6.028 1.919 6.500", "H 6.028 5.769 6.500", "H 3.989 5.769 7.673", "Si 1.922 1.918 18.679", "Si 1.922 3.842 20.042", "Si 3.847 11.541 21.400", "Si 3.848 1.915 22.763", "Si 5.773 9.617 24.120", "Si 5.771 11.537 25.488", "Si 7.699 7.697 26.848", "Si 7.698 9.619 28.219", "Si 1.932 5.773 29.555", "Si 1.918 7.683 30.941", "Si 3.842 3.825 32.275", "Si 1.922 5.766 18.680", "Si 1.922 7.691 20.041", "Si 3.847 3.842 21.404", "Si 3.848 5.766 22.766", "Si 5.772 1.914 24.126", "Si 5.774 3.837 25.489", "Si 7.696 11.537 26.847", "Si 0.001 1.908 28.211", "Si 1.924 9.614 29.587", "Si 1.938 11.531 30.966", "Si 3.855 7.686 32.285", "Si 1.922 9.616 18.680", "Si 1.923 11.542 20.039", "Si 3.847 7.690 21.402", "Si 3.847 9.617 22.761", "Si 5.773 5.765 24.128", "Si 5.775 7.696 25.483", "Si 0.002 3.836 26.849", "Si 0.001 5.767 28.201", "Si 1.923 1.901 29.579", "Si 1.928 3.847 30.904", "Si 3.872 0.005 32.345", "Si 5.771 1.918 18.679", "Si 5.771 3.842 20.041", "Si 7.696 11.542 21.398", "Si 7.696 1.914 22.763", "Si 1.921 9.619 24.119", "Si 1.923 11.538 25.488", "Si 3.843 7.698 26.831", "Si 3.843 9.607 28.213", "Si 5.761 5.772 29.539", "Si 5.775 7.672 30.925", "Si 7.695 3.896 32.238", "Si 5.772 5.767 18.680", "Si 5.772 7.691 20.041", "Si 7.696 3.840 21.403", "Si 7.696 5.765 22.763", "Si 1.922 1.913 24.123", "Si 1.921 3.838 25.482", "Si 3.847 11.536 26.853", "Si 3.846 1.913 28.212", "Si 5.768 9.608 29.574", "Si 5.761 11.537 30.927", "Si 7.689 7.646 32.308", "Si 5.771 9.616 18.679", "Si 5.771 11.542 20.038", "Si 7.696 7.691 21.402", "Si 7.696 9.619 22.759", "Si 1.921 5.765 24.123", "Si 1.918 7.695 25.477", "Si 3.844 3.836 26.844", "Si 3.842 5.775 28.182", "Si 5.775 1.917 29.570", "Si 5.760 3.863 30.905", "Si 7.678 11.518 32.282", "Si 3.830 5.750 33.620", "Si 5.869 1.981 35.017", "Si 5.734 3.862 36.501", "Si 0.124 11.241 37.838", "Si 3.899 9.591 33.672", "Si 5.705 5.711 35.012", "Si 5.696 7.583 36.441", "Si 7.649 4.513 37.838", "Si 3.860 1.950 33.712", "Si 5.806 9.567 35.093", "Si 5.909 0.021 36.325", "Si 0.091 7.155 37.721", "Si 0.005 5.739 33.724", "Si 1.812 1.990 34.929", "Si 1.864 3.818 36.444", "Si 3.823 0.622 37.142", "Si 7.676 9.575 33.644", "Si 1.980 5.737 35.074", "Si 1.965 7.712 36.377", "Si 3.824 2.926 37.617", "Si 7.666 1.963 33.528", "Si 1.930 9.582 34.946", "Si 1.792 0.007 36.178", "Si 3.771 7.650 37.939", "Ti 1.725 3.331 39.183", "Ti 4.665 9.131 40.071", "Si 3.154 7.198 40.528", "Si 3.262 5.378 38.974", "Si 2.482 4.306 41.379", "Ti 2.464 0.499 42.938", "Ti 5.565 6.344 43.834", "Si 4.046 4.374 44.209", "Si 4.740 5.311 41.680", "Si 3.982 2.467 42.602", "Ti 5.539 0.287 39.170", "Ti 0.909 6.141 40.026", "Si 6.990 4.340 40.477", "Si 7.066 2.334 39.066", "Si 6.293 1.379 41.383", "Ti 6.310 9.157 42.975", "Ti 1.717 3.456 43.843", "Si 0.180 1.515 44.238", "Si 0.859 2.430 41.706", "Si 0.127 11.156 42.688", "Ti 1.539 9.011 39.182", "Ti 4.736 3.364 40.068", "Si 3.208 1.419 40.447", "Si 3.116 11.001 39.068", "Si 2.390 10.050 41.391", "Ti 2.454 6.279 42.959", "Ti 5.562 0.557 43.862", "Si 4.027 10.153 44.234", "Si 4.690 11.066 41.708", "Si 3.981 8.251 42.633", "Ti 5.570 6.324 39.160", "Ti 0.888 0.459 40.163", "Si 7.080 10.033 40.670", "Si 6.706 9.175 38.554", "Si 6.286 7.250 41.322", "Ti 6.304 3.389 42.945", "Ti 1.711 9.206 43.854", "Si 0.184 7.255 44.225", "Si 0.868 8.129 41.669", "Si 0.132 5.358 42.611", "Si 3.283 1.521 45.115", "Ti 3.290 9.270 46.703", "Ti 6.403 3.544 47.595", "Si 4.872 1.588 47.964", "Si 5.558 2.528 45.438", "Si 4.819 11.232 46.355", "Si 4.126 10.286 48.872", "Ti 4.119 6.479 50.450", "Ti 7.243 0.750 51.350", "Si 5.714 10.343 51.711", "Si 6.411 11.287 49.181", "Si 5.654 8.439 50.104", "Si 4.971 7.536 52.580", "Ti 4.974 3.731 54.163", "Si 7.246 8.537 52.907", "Si 6.501 5.692 53.809", "Si 7.137 10.178 45.141", "Ti 7.141 6.381 46.703", "Ti 2.553 0.657 47.596", "Si 1.024 10.248 47.968", "Si 1.709 11.179 45.443", "Si 0.969 8.343 46.348", "Si 0.275 7.399 48.870", "Ti 0.271 3.592 50.449", "Ti 3.393 9.412 51.350", "Si 1.865 7.455 51.710", "Si 2.560 8.399 49.181", "Si 1.805 5.549 50.106", "Si 1.121 4.649 52.580", "Ti 1.124 0.843 54.163", "Si 3.396 5.649 52.907", "Si 2.651 2.805 53.809", "Si 3.284 7.298 45.125", "Ti 3.294 3.498 46.695", "Ti 6.403 9.315 47.602", "Si 4.873 7.357 47.967", "Si 5.558 8.289 45.449", "Si 4.818 5.463 46.340", "Si 4.127 4.511 48.867", "Ti 4.120 0.705 50.452", "Ti 7.243 6.523 51.352", "Si 5.715 4.566 51.711", "Si 6.410 5.513 49.181", "Si 5.655 2.664 50.102", "Si 4.971 1.762 52.580", "Ti 4.974 9.505 54.163", "Si 7.246 2.762 52.907", "Si 6.501 11.466 53.809", "Si 7.133 4.417 45.113", "Ti 7.140 0.613 46.700", "Ti 2.555 6.428 47.599", "Si 1.020 4.477 47.970", "Si 1.712 5.407 45.443", "Si 0.973 2.573 46.355", "Si 0.277 1.624 48.869", "Ti 0.271 9.368 50.449", "Ti 3.395 3.637 51.348", "Si 1.866 1.680 51.710", "Si 2.560 2.625 49.179", "Si 1.805 11.325 50.103", "Si 1.121 10.423 52.580", "Ti 1.124 6.618 54.163", "Si 3.396 11.424 52.907", "Si 2.651 8.579 53.809"], "doped": ["Si 1.613 9.619 7.576", "Si 1.961 11.544 8.862", "Si 3.881 7.644 10.222", "Si 3.843 9.556 11.583", "Si 5.767 5.668 12.944", "Si 5.769 7.579 14.306", "Si 7.694 3.689 15.667", "Si 7.693 5.601 17.029", "Si 1.613 1.920 7.577", "Si 1.961 3.844 8.862", "Si 3.881 11.494 10.222", "Si 3.843 1.857 11.583", "Si 5.767 9.517 12.944", "Si 5.769 11.429 14.306", "Si 7.694 7.540 15.668", "Si 7.692 9.451 17.032", "Si 1.613 5.769 7.576", "Si 1.961 7.694 8.862", "Si 3.881 3.795 10.222", "Si 3.843 5.707 11.583", "Si 5.768 1.817 12.944", "Si 5.769 3.729 14.305", "Si 7.694 11.389 15.668", "Si 7.693 1.752 17.030", "Si 5.462 9.619 7.577", "Si 5.810 11.544 8.862", "Si 0.031 7.644 10.222", "Si 7.693 9.556 11.583", "Si 1.918 5.668 12.944", "Si 1.919 7.579 14.306", "Si 3.844 3.689 15.666", "Si 3.843 5.601 17.029", "Si 5.462 1.920 7.577", "Si 5.811 3.844 8.862", "Si 0.031 11.494 10.222", "Si 7.693 1.857 11.583", "Si 1.918 9.517 12.944", "Si 1.919 11.429 14.306", "Si 3.844 7.540 15.668", "Si 3.843 9.451 17.031", "Si 5.462 5.769 7.577", "Si 5.810 7.694 8.862", "Si 0.031 3.795 10.222", "Si 7.693 5.707 11.583", "Si 1.918 1.817 12.944", "Si 1.919 3.729 14.305", "Si 3.844 11.389 15.668", "Si 3.843 1.752 17.029", "H 0.140 9.620 7.373", "H 2.180 9.619 6.203", "H 0.139 1.919 7.374", "H 2.179 1.920 6.204", "H 0.139 5.769 7.373", "H 2.180 5.769 6.203", "H 6.028 9.619 6.204", "H 3.989 9.619 7.375", "H 3.989 1.920 7.375", "H 6.028 1.920 6.203", "H 6.028 5.769 6.204", "H 3.989 5.769 7.376", "Si 1.918 1.713 18.392", "Si 1.917 3.624 19.755", "Si 3.842 11.286 21.118", "Si 3.841 1.650 22.481", "Si 5.767 9.305 23.835", "Si 5.764 11.215 25.197", "Si 7.691 7.330 26.565", "Si 7.689 9.246 27.920", "Si 1.922 5.375 29.306", "Si 1.901 7.298 30.677", "Si 3.854 3.340 31.991", "Si 1.918 5.561 18.391", "Si 1.917 7.471 19.755", "Si 3.842 3.585 21.116", "Si 3.841 5.493 22.483", "Si 5.764 1.611 23.845", "Si 5.765 3.519 25.219", "Si 7.690 11.175 26.553", "Si -0.008 1.521 27.933", "Si 1.911 9.204 29.283", "Si 1.924 11.085 30.681", "Si 3.838 7.281 32.022", "Si 1.918 9.411 18.394", "Si 1.917 11.325 19.755", "Si 3.842 7.430 21.117", "Si 3.841 9.344 22.475", "Si 5.766 5.452 23.846", "Si 5.767 7.369 25.200", "Si -0.009 3.477 26.586", "Si -0.008 5.401 27.942", "Si 1.919 1.475 29.297", "Si 1.931 3.408 30.624", "Si 3.846 -0.519 32.068", "Si 5.767 1.713 18.391", "Si 5.766 3.624 19.754", "Si 7.690 11.286 21.116", "Si 7.689 1.648 22.482", "Si 1.913 9.304 23.831", "Si 1.914 11.213 25.193", "Si 3.837 7.334 26.552", "Si 3.838 9.236 27.925", "Si 5.752 5.373 29.287", "Si 5.768 7.284 30.668", "Si 7.669 3.381 31.912", "Si 5.767 5.561 18.390", "Si 5.766 7.471 19.754", "Si 7.691 3.584 21.116", "Si 7.689 5.493 22.480", "Si 1.915 1.610 23.843", "Si 1.912 3.518 25.214", "Si 3.837 11.169 26.554", "Si 3.832 1.523 27.920", "Si 5.767 9.199 29.282", "Si 5.752 11.089 30.667", "Si 7.679 7.242 32.063", "Si 5.767 9.411 18.393", "Si 5.766 11.325 19.754", "Si 7.690 7.430 21.115", "Si 7.689 9.345 22.471", "Si 1.914 5.453 23.843", "Si 1.912 7.370 25.197", "Si 3.836 3.480 26.579", "Si 3.833 5.411 27.924", "Si 5.754 1.470 29.278", "Si 5.741 3.403 30.591", "Si 7.680 11.052 32.020", "Si 3.842 5.302 33.270", "Si 5.842 1.381 34.706", "Si 5.657 3.319 35.987", "Si 0.033 10.847 37.849", "Si 3.849 9.118 33.520", "Si 5.722 5.245 34.655", "Si 5.913 7.027 36.199", "Si 7.679 3.778 37.041", "Si 3.858 1.408 33.395", "Si 5.784 9.100 34.946", "Si 5.870 -0.437 36.249", "Si 0.116 6.096 37.551", "Si -0.026 5.230 33.328", "Si 1.859 1.402 34.659", "Si 2.023 3.258 36.073", "Si 3.805 0.366 37.069", "Si 7.649 9.157 33.461", "Si 1.945 5.140 34.617", "Si 1.749 6.987 35.990", "Si 3.955 2.714 37.556", "Si 7.684 1.478 33.273", "Si 1.865 9.104 34.836", "Si 1.760 -0.430 36.122", "Si 3.779 6.769 37.117", "Ti 1.689 3.468 39.102", "Ti 4.699 9.255 40.097", "Si 3.190 7.307 40.525", "Si 3.226 5.452 38.984", "Si 2.431 4.429 41.341", "Ti 2.450 0.638 42.939", "Ti 5.564 6.433 43.838", "Si 4.036 4.480 44.203", "Si 4.730 5.420 41.665", "Si 3.997 2.589 42.594", "Ti 5.518 0.524 39.132", "Ti 0.853 6.433 40.052", "Si 7.045 4.471 40.396", "Si 7.063 2.524 38.988", "Si 6.270 1.526 41.352", "Ti 6.300 9.278 42.956", "Ti 1.716 3.552 43.822", "Si 0.177 1.605 44.209", "Si 0.842 2.555 41.659", "Si 0.125 11.252 42.629", "Ti 1.645 9.223 39.308", "Ti 4.726 3.494 40.025", "Si 3.117 1.677 40.471", "Si 3.151 11.259 39.266", "Si 2.428 10.162 41.476", "Ti 2.466 6.384 42.934", "Ti 5.561 0.667 43.836", "Si 4.026 10.265 44.230", "Si 4.703 11.194 41.694", "Si 3.983 8.357 42.641", "Ti 5.601 6.360 39.142", "Ti 0.850 0.577 40.087", "Si 6.988 10.232 40.517", "Si 6.997 8.498 38.900", "Si 6.274 7.337 41.355", "Ti 6.315 3.508 42.910", "Ti 1.710 9.314 43.873", "Si 0.180 7.353 44.221", "Si 0.835 8.304 41.733", "Si 0.126 5.485 42.574", "Si 3.288 1.616 45.111", "Ti 3.287 9.356 46.694", "Ti 6.408 3.600 47.586", "Si 4.867 1.656 47.958", "Si 5.562 2.614 45.424", "Si 4.826 11.309 46.347", "Si 4.129 10.334 48.866", "Ti 4.120 6.517 50.445", "Ti 7.248 0.766 51.348", "Si 5.713 10.364 51.710", "Si 6.410 11.336 49.175", "Si 5.658 8.470 50.098", "Si 4.971 7.536 52.580", "Ti 4.974 3.731 54.163", "Si 7.246 8.537 52.907", "Si 6.501 5.692 53.809", "Si 7.135 10.275 45.125", "Ti 7.142 6.458 46.692", "Ti 2.558 0.712 47.594", "Si 1.015 10.316 47.961", "Si 1.703 11.283 45.434", "Si 0.971 8.419 46.347", "Si 0.278 7.446 48.866", "Ti 0.271 3.631 50.444", "Ti 3.397 9.428 51.349", "Si 1.863 7.477 51.709", "Si 2.561 8.449 49.172", "Si 1.809 5.583 50.098", "Si 1.121 4.649 52.580", "Ti 1.124 0.843 54.163", "Si 3.396 5.649 52.907", "Si 2.651 2.805 53.809", "Si 3.288 7.381 45.120", "Ti 3.294 3.577 46.687", "Ti 6.405 9.374 47.598", "Si 4.868 7.424 47.960", "Si 5.560 8.379 45.440", "Si 4.826 5.531 46.337", "Si 4.129 4.559 48.864", "Ti 4.119 0.745 50.444", "Ti 7.247 6.540 51.347", "Si 5.714 4.589 51.708", "Si 6.410 5.559 49.171", "Si 5.662 2.693 50.098", "Si 4.971 1.762 52.580", "Ti 4.974 9.505 54.163", "Si 7.246 2.762 52.907", "Si 6.501 11.466 53.809", "Si 7.136 4.503 45.095", "Ti 7.139 0.697 46.691", "Ti 2.556 6.485 47.591", "Si 1.022 4.535 47.957", "Si 1.713 5.488 45.432", "Si 0.980 2.646 46.336", "Si 0.280 1.673 48.865", "Ti 0.268 9.406 50.445", "Ti 3.397 3.653 51.347", "Si 1.865 1.702 51.709", "Si 2.560 2.675 49.171", "Si 1.810 11.356 50.098", "Si 1.121 10.423 52.580", "Ti 1.124 6.618 54.163", "Si 3.396 11.424 52.907", "Si 2.651 8.579 53.809", "Cl 3.567 8.895 37.832"]}, "notes_on_the_results": {"warnings": ["At the interface r²SCAN puts Cl 0.27 eV lower in place of Si, so the main values aren't those of its lowest site.", "In r²SCAN the segregation energy from Si changes by +0.52 eV at the lower density, so the main value isn't a lone dopant's.", "Inside C54-TiSi₂, r²SCAN puts Cl 3.32 eV lower in place of Si, so the main value from there isn't counted from its lowest site.", "In r²SCAN the segregation energy from C54-TiSi₂ changes by +0.80 eV at the lower density, so the main value isn't a lone dopant's."]}, "run_times": ["r²SCAN relaxation in our DFT code, 59 runs (254 to 255 atoms): 327 to 1,538 s each on 16 vCPUs (AMD EPYC, Intel Xeon).", "search of the dopant's sites with the learned potential PET-MAD (254 atoms): 2,023 s on 16 vCPUs (AMD EPYC).", "r²SCAN single point in our DFT code, 15 runs (2 to 255 atoms): 3 to 870 s each on 16 vCPUs (AMD EPYC).", "r²SCAN relaxation in our DFT code, 8 runs (255 to 509 atoms): 541 to 2,592 s each on 32 vCPUs (AMD EPYC).", "r²SCAN single point in our DFT code, 15 runs (254 to 509 atoms): 395 to 897 s each on 32 vCPUs (AMD EPYC).", "HSE06 single point in our DFT code, 10 runs (254 to 255 atoms): 150 to 649 s each on 32 vCPUs (AMD EPYC).", "HSE06 single point in our DFT code (2 atoms): 7 s on 16 vCPUs (AMD EPYC).", "r²SCAN band edges of a bulk crystal in our DFT code, 2 runs (2 atoms): 5 s each on 16 vCPUs (AMD EPYC).", "HSE06 band edges of a bulk crystal in our DFT code (2 atoms): 7 s on 16 vCPUs (AMD EPYC)."]}